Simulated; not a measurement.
{"formula": "Ba2MnPuSe5", "space_group": "Cmc2_1", "property": "relaxed structure and formation energy", "method": {"name": "r²SCAN+rVV10", "program": "dft", "known_error": "On compounds of Pa to Cm in our tests, with or without rVV10, it missed over 50 measured formation enthalpies by 0.07 to 0.08 eV per atom and 147 volumes by 2.2% on average."}, "notes": ["A learned potential took the relaxation's first steps, and DFT finished it. No distortion of lower symmetry was looked for, except any that an order of spins or orbitals brings, so the crystal may be unstable against one.", "The values with spin–orbit coupling rest on a further run, with no atom moved and the spins started along c. All the others leave it out. With Pa to Cm we haven't tested the coupling's effect on the formation energy against measurement, and it can differ much between functionals and between programs.", "The hull is built from a list of measured and predicted phases of these elements, in the same method. Most of those were relaxed by a learned potential and then loosely by DFT, which in a few left the potential's cell as it was.", "In our tests the cohesive energies of 22 transition metals missed by 0.4 eV per atom on average, and a compound carries its elements' errors in proportion.", "In our tests the cohesive energies of Th to Cm missed by up to 1 eV per atom.", "The density takes Pu's mass number as 244.", "A label such as Ba1 counts that element's sites, in the structure's order.", "Our list of phases has no other structure of this formula, so none was compared.", "A partly filled 5f shell has several states in r²SCAN, and a calculation can end in one that is up to 0.1 eV per atom above the lowest, with another gap and another ranking of the magnetic orders.", "The moments on plutonium are the spins alone, without the orbital moment, which opposes the spin and is usually as large or larger. The real moments on plutonium, and their order, may be quite different, or they may vanish. With five 5f electrons plutonium's real moment is about 1 μB at most, and with six it is zero, so a larger spin here doesn't mean a larger real moment.", "Plutonium has no stable isotope, so this crystal is radioactive.", "r²SCAN+rVV10 can give a metal moments that are too large, or that the real one lacks, and can choose the wrong order."], "caution": "Some of these results are doubtful; see the notes after them.", "values": {"formation_energy_eV_per_atom": -1.84, "energy_above_hull_meV_per_atom": 8, "cohesive_energy_eV_per_atom": 4.63, "band_gap_eV": 0.0, "states_at_fermi_level_per_eV_per_atom": 0.19, "unenhanced_sommerfeld_coefficient_mJ_per_K2_per_mol_of_atoms": 0.44, "density_g_per_cm3": 6.12, "volume_Å3_per_atom": 29.22, "magnetic_order": "ferromagnetic", "kind_of_order_is_decided_in_this_method": false, "net_moment_μB_per_formula_unit": 9.0, "formation_energy_with_spin_orbit_eV_per_atom": -1.844, "band_gap_with_spin_orbit_eV": 0.0, "states_at_fermi_level_with_spin_orbit_per_eV_per_atom": 0.21, "dimensions_of_bonding": 3, "is_polar": true, "nearest_neighbours_Å": {"Mn–Se": 2.44, "Pu–Se": 2.76, "Ba–Se": 3.2}, "neighbours": {"Ba1": "8 Se at 3.22 to 3.60 Å", "Ba2": "8 Se (7 at 3.20 to 3.50 and 1 at 4.04 Å) [1 more Se at 4.23 Å]", "Mn": "4 Se (1 at 2.44, 2 at 2.53 and 1 at 2.58 Å) [MnSe₄, with angles of 98, 103, 115 and 118°]", "Pu": "6 Se (1 at 2.76, 3 at 2.86 and 2 at 2.91 Å) [PuSe₆ octahedron, angles 82 to 99°]", "Se1": "2 Mn at 2.53 Å (118° apart), 1 Pu at 2.86 Å and 2 Ba at 3.60 and 4.04 Å", "Se2": "2 Pu at 2.86 Å (99° apart) and 3 Ba (1 at 3.33 and 2 at 3.38 Å)", "Se3": "1 Mn at 2.58 Å, 2 Pu at 2.91 Å and 3 Ba (1 at 3.50 and 2 at 3.57 Å)", "Se4": "1 Pu at 2.76 Å and 4 Ba at 3.29 Å", "Se5": "1 Mn at 2.44 Å and 4 Ba (2 at 3.20 and 2 at 3.22 Å)"}, "shortest_distances_of_other_pairs_Å": {"Mn–Pu": 3.64}, "lowest_mixture_of_other_formulas": [{"formula": "Ba2MnSe3", "space_group": "Pnma", "share_of_atoms": 0.667, "formation_energy_eV_per_atom": -1.942, "structure_is_from": "the Materials Project"}, {"formula": "PuSe2", "space_group": "P2_1/c", "share_of_atoms": 0.333, "formation_energy_eV_per_atom": -1.658, "structure_is_by_analogy": true}], "energy_above_that_mixture_meV_per_atom": 8}, "structure": {"cell": {"a": 4.343, "b": 18.401, "c": 13.163}, "sites": [["Ba", "4a", 0, 0.1134, 0], ["Ba", "4a", 0, 0.1242, 0.367], ["Mn", "4a", 0, 0.4437, 0.2525], ["Pu", "4a", 0, 0.2029, 0.6679], ["Se", "4a", 0, 0.0479, 0.6544], ["Se", "4a", 0, 0.2933, 0.0267], ["Se", "4a", 0, 0.3103, 0.3134], ["Se", "4a", 0, 0.3528, 0.6817], ["Se", "4a", 0, 0.5022, 0.4184]], "relaxed_in": "r²SCAN+rVV10", "before_relaxation": {"source": "a calculated one from the Alexandria database", "space_group": "Cmc2_1", "cell": {"a": 4.356, "b": 18.662, "c": 13.384}, "sites": [["Ba", "4a", 0, 0.1186, 0], ["Ba", "4a", 0, 0.1226, 0.3601], ["Mn", "4a", 0, 0.4401, 0.2591], ["Pu", "4a", 0, 0.1991, 0.6655], ["Se", "4a", 0, 0.0448, 0.6671], ["Se", "4a", 0, 0.2993, 0.0253], ["Se", "4a", 0, 0.3107, 0.3114], ["Se", "4a", 0, 0.3489, 0.679], ["Se", "4a", 0, 0.4998, 0.4193]]}}, "notes_on_the_results": {"notes": ["The states at the Fermi level are averaged over about 0.1 eV. Its bands overlap so little that this average may be what gives it most of them, so they and the Sommerfeld coefficient are only rough.", "Through its 8 Se, Ba1 shares faces with 3 Ba, edges with 3 Ba, 2 Mn and 3 Pu, and corners with 4 Ba, 2 Mn and 3 Pu. Through its 8 Se, Ba2 shares faces with 3 Ba and 1 Pu, edges with 3 Ba and 2 Pu, and corners with 4 Ba, 5 Mn and 2 Pu. Through its 4 Se, Mn shares edges with 2 Ba and 2 Pu, and corners with 7 Ba and 2 Mn (Mn–Se–Mn 118°). Through its 6 Se, Pu shares a face with 1 Ba, edges with 5 Ba, 2 Mn and 2 Pu, and corners with 5 Ba.", "The formation energy is relative to bcc Ba, antiferromagnetic δ-Mn (lower in r²SCAN+rVV10 than its usual form), distorted δ-Pu (not its usual form, antiferromagnetic in r²SCAN+rVV10, unlike the real metal) and trigonal Se.", "The magnetic order is undecided, since the states that were compared may fill their orbitals differently.", "It has no gap, as the valence and conduction bands overlap, by at least 0.12 eV. r²SCAN puts the filled 5f levels of plutonium too high and the empty ones too low, which can close a gap, and then makes its magnetic order unreliable.", "With spin–orbit coupling it has no gap, as the valence and conduction bands, of both spins together, overlap by at least 0.09 eV. Without it there is none, as they overlap by at least 0.12 eV. The two overlaps come from different k-points, so a change in them needn't all be the coupling's.", "Its bands, in r²SCAN+rVV10, touch or overlap only slightly, and that functional can close a real gap."]}, "run_times": {"relaxation_and_ground_state": ["The learned potential PET-OMat, first guess at the structure, which DFT may not use (18 atoms): 7 s on 4 vCPUs (AMD EPYC).", "r²SCAN+rVV10 single point (18 atoms, 20 k-points, spin-polarised): 7.0 min on 4 vCPUs (Intel Xeon).", "r²SCAN+rVV10 single point, 17 runs (spin-polarised): from 2.1 min (18 atoms, 80 k-points, light settings) to 20 min (36 atoms, 40 k-points) on 16 vCPUs (Intel Xeon), summing to 1.8 h.", "r²SCAN+rVV10 single point, 2 runs (36 atoms, 40 k-points, spin-polarised): 16 to 17 min each on 32 vCPUs (Intel Xeon).", "r²SCAN+rVV10 relaxation, 2 runs (spin-polarised): 18 min (36 atoms, 20 k-points, 6 steps) and 24 min (18 atoms, 80 k-points, 9 steps) on 16 vCPUs (Intel Xeon).", "r²SCAN+rVV10 relaxation (36 atoms, 20 k-points, spin-polarised, 6 steps): 36 min on 32 vCPUs (Intel Xeon).", "r²SCAN+rVV10 single point with band energies, 3 runs (18 atoms, 180 k-points, spin-polarised): from 7.2 min (bands at 18 k-points) to 8.9 min (bands at 4 k-points) on 16 vCPUs (Intel Xeon), summing to 25 min.", "r²SCAN+rVV10 single point with density of states (18 atoms, 60 k-points, 480-point k-mesh for the density of states, spin-polarised): 6.1 min on 16 vCPUs (Intel Xeon).", "r²SCAN+rVV10+SOC single point with density of states (18 atoms, 60 k-points, 480-point k-mesh for the density of states): 42 min on 16 vCPUs (Intel Xeon).", "r²SCAN+rVV10+SOC single point with band energies (18 atoms, 60 k-points, bands at 14 k-points): 22 min on 16 vCPUs (Intel Xeon).", "Together these used 102 vCPU-hours."]}}